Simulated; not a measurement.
{"material": "amorphous Hf₅₉Ge₂₂Ta₁₉ oxide", "family": "optical oxide films and glasses", "design": {"base": "Hf", "second": "Ta", "second_percent": 19, "third": "Ge", "third_percent": 22, "fourth": null, "fourth_percent": 0}, "nominal_atomic_percent": {"Ge": 7.11, "Hf": 19.06, "O": 67.69, "Ta": 6.14}, "method": "The learned potential PET-MAD-S 1.6 cooled 6 melts of about 99 atoms (starting temperature 3800 to 4300 K) at 84 to 95 K/ps, with its pressure corrected to DFT's, to 45% of their starting temperature, and then to 300 K in a few ps. r²SCAN+rVV10 then relaxed each glass's atoms and volume at 0 K. Springs kept the hot anions from pairing. So fast a quench leaves more disorder than a real glass has, and the composition may really crystallise or unmix. VASP then calculated the cells in r²SCAN+rVV10 at one k-point, without spin. A cell counts as relaxed if no force is over 0.15 eV/Å. A learned potential proposes how the ions follow a strain or a field, and directions in which it slides are pinned. That can leave one cell's modulus a fifth too high. The moduli are Voigt's averages, an upper bound. Neighbours are counted within 1.32 times the cation's usual distance to its three nearest anions, and their means are over the cations. The mean bond length averages each kind of bond's median. The formation energy is from the elements' crystals and molecules, whose runs had their own cutoff and k-meshes, with no correction. The electrons' responses are plain r²SCAN's. The spectrum is of independent electrons on a finer mesh, with the empty bands raised by HSE06's shift. Tauc's line is fitted where α is 30,000 to 200,000 per cm, and no gap is given where it ends well below the cells' lowest transitions. The index is at 633 nm, from ε∞ in a finite field, with that spectrum's dispersion.", "check_against_measurements": {"summary": "Against measurements on dense films and bulk glasses of oxides and oxynitrides, this method's mean error, and its root-mean-square error in a change, were: density 1% low and 5% (45 cases); Young's modulus 18% low and 21% (29 cases); index 1% high and 3% (34 cases); dielectric constant κ 3% low and 37% (76 cases); Tauc gap 13% low and 23% (31 cases, and 1 with no value). Over amorphous materials of all sorts, they were 1% high and 2% for 50 bond lengths, and 1% high and 13% for 53 coordination numbers. No formation energy or thermal conductivity was compared.", "properties": {"density": {"bar": "met", "least_change_taken_as_resolved": "12%"}, "Young's modulus": {"bar": "missed, with an error in a change of 21% (23% among films), against a bar of 11% and 64% for predicting no change", "least_change_taken_as_resolved": "26%"}, "refractive index": {"bar": "missed, with an error in a change of 4.1% among films, against a bar of 3.5% and 19% for predicting no change", "least_change_taken_as_resolved": "7%"}, "dielectric constant κ": {"bar": "missed, with an error in a change of 37% (45% among films), against a bar of 15% and 90% for predicting no change", "least_change_taken_as_resolved": "57%"}, "Tauc gap": {"bar": "missed, with an error in a change of 23%, against a bar of 9% and 39% for predicting no change", "least_change_taken_as_resolved": "26%"}, "mean bond length": {"bar": "missed, with an error in a change of 2.7% among films, against a bar of 2% and 22% for predicting no change", "least_change_taken_as_resolved": "4%"}, "mean coordination number": {"bar": "missed, with an error in a change of 13% (15% among films), against a bar of 10% and 69% for predicting no change", "least_change_taken_as_resolved": "17%"}}}, "density_g_per_cm3": {"mean": 7.953, "standard_error": 0.077, "cells": 6}, "youngs_modulus_gpa": {"mean": 113.895, "standard_error": 2.729, "cells": 6}, "refractive_index": {"mean": 2.025, "standard_error": 0.006, "cells": 4}, "static_dielectric_constant": {"mean": 16.16, "standard_error": 0.295, "cells": 4}, "tauc_gap_ev": {"mean": 5.049, "standard_error": 0.072, "cells": 4}, "mean_coordination": {"mean": 5.745, "standard_error": 0.056, "cells": 6}, "mean_bond_length_angstrom": {"mean": 2.025, "standard_error": 0.004, "cells": 6}, "formation_energy_ev_per_atom": {"mean": -3.147, "standard_error": 0.004, "cells": 6}, "reuss_lower_bound_on_youngs_modulus_gpa": 95.798, "neighbours": {"Ge": {"O": {"number": 4.5, "median_distance_angstrom": 1.784}}, "Hf": {"O": {"number": 6.237, "median_distance_angstrom": 2.103}}, "O": {"Ge": {"number": 0.47, "median_distance_angstrom": 1.784}, "Hf": {"number": 1.769, "median_distance_angstrom": 2.103}, "Ta": {"number": 0.505, "median_distance_angstrom": 1.974}}, "Ta": {"O": {"number": 5.639, "median_distance_angstrom": 1.974}}}, "spectrum": {"note": "Near and below the gap it includes the defect states that so fast a quench leaves.", "photon_energy_ev": [4.0, 4.5, 5.0, 5.5, 6.0, 6.5, 7.0, 7.5, 8.0], "epsilon_2": [0.0, 0.0, 0.018, 0.264, 0.94, 2.105, 3.289, 4.316, 4.731]}, "notes_on_the_results": {"remarks": ["HSE06's highest filled and lowest empty levels at Γ, which may be a defect's, lie 5.12, 5.30, 4.81, 4.81 eV apart in the cells. It puts the six levels on each side of the gap 1.12 eV further apart, on average, than r²SCAN does.", "Tauc's line is fitted to the cells' mean r²SCAN spectrum of independent electrons, raised by that much, where α is 30,000 to 200,000 cm⁻¹. α first reaches 10,000 cm⁻¹ at 5.30 eV and 100,000 cm⁻¹ at 5.95 eV.", "The cells' own indices are 2.010, 2.031, 2.035, 2.026, and those cells' mean density is 7.985 g/cm³."]}, "run_times": ["melt and quench on the learned potential PET-MAD-S 1.6 (with VASP's single points, to correct its pressure), 6 runs (99 atoms): 6,702 to 9,359 s each on 4 vCPUs (AMD EPYC).", "r²SCAN+rVV10 relaxation in VASP, 6 runs (99 atoms): 515 to 2,202 s each on 16 vCPUs (AMD EPYC, Intel Xeon).", "r²SCAN response to a field in VASP, 4 runs (99 atoms): 994 to 2,669 s each on 16 vCPUs (AMD EPYC, Intel Xeon).", "r²SCAN+rVV10 force constants in VASP, 4 runs (99 atoms): 903 to 2,038 s each on 16 vCPUs (AMD EPYC, Intel Xeon).", "r²SCAN+rVV10 elastic constants in VASP, 6 runs (99 atoms): 2,076 to 3,115 s each on 16 vCPUs (AMD EPYC, Intel Xeon).", "HSE06 levels in VASP, 4 runs (99 atoms): 216 to 459 s each on 16 vCPUs (AMD EPYC).", "r²SCAN optical spectrum in VASP, 4 runs (99 atoms): 481 to 1,182 s each on 16 vCPUs (AMD EPYC, Intel Xeon)."]}